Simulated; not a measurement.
{"formula": "Ti3VPd12", "space_group": "P4/mmm", "property": "magnetic ground state among collinear orders", "method": {"name": "r²SCAN", "program": "dft", "known_error": "On metals of V to Ni other than oxides and halides in our tests, it told rightly whether a magnet has a net moment or is an antiferromagnet in 82 of 96, made strong magnets' net moments 14% too large on average, and gave moments to 13 of 22 that have no magnetic order. Its competing phases and elements may have used any of our builds. Put on one zero, their energies agreed within 0.13 meV per atom in nine of ten, but about one magnetic run in fifty ended in another state."}, "notes": ["The moments are spins alone, and a site's is that within a sphere whose radius is about 0.4 of its atom's shortest bond.", "A label such as Pd2 counts that element's sites, in the structure's order.", "The polarisation is averaged over about 0.1 eV.", "Moments that are too large can reverse the polarisation's sign, as they do in iron.", "In our tests r²SCAN made most magnetic metals' net moments too large, a few by over half. A weak moment can be several times too large, and even a large one may not be real."], "caution": "Some of these results are doubtful; see the notes after them.", "structure": {"cell": {"a": 3.892, "c": 15.575}, "sites": [["Ti", "1a", 0, 0, 0], ["Ti", "2g", 0, 0, 0.2524], ["V", "1b", 0, 0, 0.5], ["Pd", "1c", 0.5, 0.5, 0], ["Pd", "1d", 0.5, 0.5, 0.5], ["Pd", "2h", 0.5, 0.5, 0.2489], ["Pd", "4i", 0, 0.5, 0.1244], ["Pd", "4i", 0, 0.5, 0.3733]], "relaxed_in": "r²SCAN", "starting_structure": "a calculated one from the Alexandria database"}, "values": {"magnetic_order": "ferromagnetic", "kind_of_order_is_decided_in_this_method": false, "net_moment_μB_per_formula_unit": 1.84, "magnetisation_T": 0.091, "site_moments_μB": {"V": 1.87, "Pd2": -0.03}, "spin_polarisation_at_fermi_level_percent": 56, "list_of_orders": [{"order": "spins opposed in none of the V–V pairs at 3.89 Å and all at 15.57 Å", "energy_meV_per_magnetic_atom": -0.3}, {"order": "parallel spins", "energy_meV_per_magnetic_atom": 0}, {"order": "spins opposed in 1/4 of the V–V pairs at 3.89 Å and none at 15.57 Å", "energy_meV_per_magnetic_atom": 16.4}, {"order": "spins opposed in all of the V–V pairs at 3.89 Å and all at 15.57 Å", "energy_meV_per_magnetic_atom": 26}]}, "ground_state": {"method": "r²SCAN", "program": "dft", "energy_above_hull_meV_per_atom": 0}, "notes_on_the_results": {"notes": ["By their coarse meshes of k-points, the list's energies can be several meV off.", "The magnetic order is undecided, since the lowest states are too close to rank with confidence. One of them has opposed spins and no net moment, and the values are for another.", "This is the lowest state found from eight collinear starts. The list's distances and energies, per V, are from rougher runs with fewer k-points, on the structure relaxed from parallel spins. With the full k-points, and relaxed only where that promised a gain, the best other state lies 0.1 meV per V higher. The list leaves out further states, from +26 up."]}}